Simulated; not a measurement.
{"formula": "PbBi6Te10", "space_group": "R-3m", "property": "phonon spectrum", "method": {"name": "harmonic phonons by finite displacements in r²SCAN+rVV10", "program": "The DFT code for the forces and phonopy 4.13 for the dynamical matrices, with our own scripts for the force constants, their interpolation and the sums", "known_error": "In our tests of r²SCAN on insulators without moments, the highest optical frequency at Γ, without any longitudinal shift, was typically 1.3% from the measured one (91 crystals) and the entropy at 298 K 1.2% (62), with nine in ten within about 6 and 4%, but one soft polar mode was 30% too low. Those tests had phonopy's usual interpolation, and not this one, which hasn't been tested against measurement. It's least sure for the softest sound waves, which it can make too stiff or too soft, and so for the displacements, above all in layers, chains or molecules."}, "notes": ["The force constants are from frozen waves at 4 distinct wavevectors, on a superlattice that is at least 8 Å across.", "The LO–TO splitting is from Born charges and ε∞ found by perturbation theory with r²SCAN.", "The sums over the modes are given whether or not the crystal survives to each temperature, and leave out anharmonicity and thermal expansion.", "An instability between the calculated wavevectors could be missed, as could a weak one to a uniform strain.", "The Debye temperature is that of a Debye spectrum with the same mean frequency, and can lie far from the usual one, which rests on the sound waves.", "Wavevectors q are in the reciprocal axes of the conventional cell.", "The vibrations are calculated without spin–orbit coupling, which can shift them with such heavy atoms.", "The remaining notes are on the crystal's structure and ground state.", "The ground state's band edges weren't searched for again with spin–orbit coupling, so its gap with that may be too wide. The ground state's two gaps alone don't show whether spin–orbit coupling has inverted the bands.", "Without spin–orbit coupling, the gap in r²SCAN+rVV10 of a compound of Pb, Bi or Po can be far wider than the real one, as it is in PbTe and Bi₂Te₃.", "With spin–orbit coupling a gap in r²SCAN+rVV10 is usually too narrow, unless the bands are inverted, so it needn't be nearer the real one than the gap without."], "caution": "Some of these results are doubtful; see the notes after them.", "structure": {"cell": {"a": 4.415, "c": 105.404}, "sites": [["Pb", "3a", 0, 0, 0], ["Bi", "6c", 0, 0, 0.2353], ["Bi", "6c", 0, 0, 0.2954], ["Bi", "6c", 0, 0, 0.47], ["Te", "6c", 0, 0, 0.054], ["Te", "6c", 0, 0, 0.1173], ["Te", "6c", 0, 0, 0.1806], ["Te", "6c", 0, 0, 0.3519], ["Te", "6c", 0, 0, 0.4153]], "relaxed_in": "r²SCAN+rVV10", "starting_structure": "a calculated one from the Materials Project"}, "values": {"has_imaginary_modes": false, "highest_frequency_cm-1": 145, "optical_frequencies_at_gamma_cm-1": [12, 12, 13, 13, 17, 19, 27, 27, 37, 37, 38, 38, 42, 48, 48, 56, 60, 61, 61, 70, 70, 73, 73, 76, 89, 89, 103, 103, 104, 104, 106, 106, 106, 106, 107, 109, 109, 109, 109, 116, 116, 121, 137, 143, 143, 144, 145, 145], "frequencies_at_zone_boundary_cm-1": {"q = (0, 0, 3/2)": [7, 7, 8, 8, 10, 10, 15, 15, 22, 27, 27, 37, 37, 38, 38, 42, 48, 48, 57, 60, 63, 63, 67, 67, 75, 75, 76, 89, 89, 103, 103, 104, 104, 105, 105, 107, 107, 108, 108, 110, 110, 115, 116, 116, 126, 142, 142, 143, 144, 145, 145], "q = (1/2, 0, 1/2)": [29, 33, 34, 34, 37, 38, 44, 44, 49, 50, 51, 52, 52, 54, 56, 56, 57, 63, 70, 71, 73, 76, 76, 76, 81, 82, 84, 87, 90, 96, 98, 99, 99, 99, 100, 103, 103, 104, 104, 105, 106, 109, 109, 110, 112, 118, 120, 126, 127, 130, 131], "q = (0, 1/2, 1)": [29, 33, 34, 34, 37, 38, 44, 44, 49, 50, 51, 51, 52, 54, 55, 57, 57, 63, 70, 71, 74, 75, 76, 78, 81, 82, 84, 87, 90, 96, 98, 98, 99, 99, 101, 103, 103, 104, 104, 104, 106, 108, 109, 110, 112, 118, 120, 126, 127, 130, 131]}, "dispersion_cm-1": {"(ζ, 0, 0)": {"ζ = 0": [0, 0, 0, 12, 12, 13, 13, 17, 19, 27, 27, 37, 37, 38, 38, 42, 48, 48, 56, 60, 61, 69, 70, 73, 73, 76, 89, 89, 101, 103, 104, 104, 105, 106, 107, 107, 107, 108, 109, 109, 109, 115, 116, 121, 126, 137, 143, 143, 144, 145, 145], "ζ = 3/4*": [31, 33, 34, 37, 38, 39, 39, 40, 42, 43, 43, 45, 46, 53, 57, 58, 58, 61, 63, 63, 69, 81, 81, 82, 87, 93, 95, 96, 96, 96, 96, 97, 97, 99, 99, 101, 101, 102, 108, 111, 112, 115, 116, 117, 119, 127, 128, 130, 132, 135, 135], "ζ = 3/2": [29, 33, 34, 34, 37, 38, 44, 44, 49, 50, 51, 51, 52, 54, 55, 57, 57, 63, 70, 71, 74, 75, 76, 78, 81, 82, 84, 87, 90, 96, 98, 98, 99, 99, 101, 103, 103, 104, 104, 104, 106, 108, 109, 110, 112, 118, 120, 126, 127, 130, 131]}, "(ζ, ζ, 0)": {"ζ = 0": [0, 0, 0, 12, 12, 13, 13, 17, 19, 27, 27, 37, 37, 38, 38, 42, 48, 48, 56, 60, 61, 69, 70, 73, 73, 76, 89, 89, 101, 103, 104, 104, 105, 106, 107, 107, 107, 108, 109, 109, 109, 115, 116, 121, 126, 137, 143, 143, 144, 145, 145], "ζ = 1/3*": [41, 43, 43, 43, 45, 45, 45, 50, 51, 51, 51, 51, 51, 55, 55, 65, 65, 76, 76, 78, 78, 89, 89, 89, 89, 90, 90, 91, 91, 92, 94, 95, 95, 97, 98, 98, 99, 99, 102, 102, 103, 103, 104, 105, 105, 115, 115, 115, 115, 116, 116], "ζ = 1/2": [29, 33, 34, 34, 37, 38, 44, 44, 49, 50, 51, 51, 52, 54, 55, 57, 57, 63, 70, 71, 74, 75, 76, 78, 81, 82, 84, 87, 90, 96, 98, 98, 99, 99, 101, 103, 103, 104, 104, 104, 106, 108, 109, 110, 112, 118, 120, 126, 127, 130, 131]}, "(0, 0, ζ)": {"ζ = 0": [0, 0, 0, 12, 12, 13, 13, 17, 19, 27, 27, 37, 37, 38, 38, 42, 48, 48, 56, 60, 61, 61, 70, 70, 73, 73, 76, 89, 89, 103, 103, 104, 104, 106, 106, 107, 107, 109, 109, 109, 109, 115, 116, 116, 126, 142, 143, 143, 144, 145, 145], "ζ = 3/4*": [4, 4, 5, 11, 11, 14, 14, 14, 21, 27, 27, 37, 37, 38, 38, 42, 48, 48, 57, 60, 62, 62, 68, 68, 74, 74, 76, 89, 89, 103, 103, 104, 104, 105, 105, 107, 107, 108, 108, 109, 109, 115, 116, 116, 126, 142, 143, 143, 144, 145, 145], "ζ = 3/2": [7, 7, 8, 8, 10, 10, 15, 15, 22, 27, 27, 37, 37, 38, 38, 42, 48, 48, 57, 60, 63, 63, 67, 67, 75, 75, 76, 89, 89, 103, 103, 104, 104, 105, 105, 107, 107, 108, 108, 110, 110, 115, 116, 116, 126, 142, 142, 143, 144, 145, 145]}}, "density_of_states": {"bin_width_cm-1": 10, "percent_of_modes": [0, 0, 1, 9, 13, 11, 4, 5, 8, 17, 15, 7, 7, 3, 0]}, "mean_frequency_cm-1": 81, "mean_frequency_by_element_cm-1": {"Pb": 59, "Bi": 69, "Te": 91}, "debye_temperature_of_the_mean_frequency_K": 156, "widest_gap_cm-1": 0, "zero_point_energy_meV_per_atom": 15.1, "vibrational_free_energy_meV_per_atom": {"50 K": 13, "100 K": 3, "200 K": -31, "298 K": -78, "600 K": -267, "1000 K": -577}, "vibrational_entropy_J_per_K_mol_atoms": {"50 K": 11.2, "100 K": 24.7, "200 K": 40.8, "298 K": 50.6, "600 K": 67.9, "1000 K": 80.6}, "isochoric_heat_capacity_J_per_K_mol_atoms": {"50 K": 16.0, "100 K": 22.0, "200 K": 24.2, "298 K": 24.6, "600 K": 24.9, "1000 K": 24.9}, "isochoric_specific_heat_at_298_K_J_per_g_K": 0.153, "mean_on_site_force_constant_N_per_m": {"Pb": 48, "Bi": 71, "Te": 67}, "rms_displacement_along_one_axis_at_298_K_Å": {"Pb": 0.119, "Bi": 0.117, "Te": 0.106}, "rms_displacement_along_one_axis_at_0_K_Å": {"Pb": 0.039, "Bi": 0.038, "Te": 0.041}, "rms_displacement_by_axis_at_298_K_Å": {"Pb": {"c": 0.128, "perpendicular to c": 0.114}, "Bi": {"c": 0.132, "perpendicular to c": 0.109}, "Te": {"c": 0.113, "perpendicular to c": 0.103}}}, "measured": ["Measured: standard entropy 922 J/(mol K) (298 K).", "Measured: standard entropy 922 J/(mol K), or 54.2 J/(K·mol of atoms) (298 K)."], "ground_state": {"method": "r²SCAN+rVV10", "program": "dft", "energy_above_hull_meV_per_atom": 0, "magnetic_order": "none"}, "notes_on_the_results": {"notes": ["For the interpolation, each force constant, apart from the dipoles' part, which is summed by Ewald's method, is shared among its pair's periodic images, with weights that fall as the seventh power of their distance, and the shares are then adjusted to meet Born and Huang's conditions of rotational invariance and zero stress. That leaves the modes at the superlattice's own wavevectors as they were calculated.", "The optical frequencies at Γ are without the shift of the longitudinal modes, which takes none above the highest.", "The zone's boundary is listed only where a wave doubles the cell. The softest mode there has 43% of its kinetic energy on Te, 42% on Bi and 15% on Pb, and moves the atoms mostly perpendicular to c.", "The spectrum has no gap wider than 6 cm⁻¹.", "The displacements are rough, since they rest on long waves that slide layers, chains or molecules past one another.", "The dispersion's lines are in the reciprocal axes of the conventional cell, and run from Γ up to the wave that doubles the primitive cell. A point with * is interpolated, which is least sure for the lowest branches, and can make a real mode imaginary, or an imaginary one real. At ζ = 0 the longitudinal modes have their shift for that direction. On a superlattice under 10 Å across, a low mode with * can be off by half or more, as one was in our test of HfVGe."]}, "run_times": {"this_property": ["r²SCAN+rVV10 single point, 64 runs: from 23 s (17 atoms, 200 k-points) to 11 min (34 atoms, 100 k-points) on 16 vCPUs, summing to 4.6 h.", "r²SCAN DFPT permittivity and Born charges with their ground state (17 atoms, 100 k-points, further k-points of its own for the field's response): 5.1 min on 16 vCPUs (Intel Xeon).", "phonopy, phonon spectrum and thermal properties from given force constants (17 atoms): 3 s on 4 vCPUs (AMD EPYC).", "phonopy, phonon spectrum and thermal properties from given force constants (17 atoms): 45 s on 1 vCPU (Intel Xeon).", "phonopy, phonon density of states from given force constants (17 atoms): 13 s on 1 vCPU (Intel Xeon).", "phonopy, phonon dispersion from given force constants (17 atoms): 1 s on 1 vCPU (Intel Xeon).", "Together these used 75 vCPU-hours."]}}